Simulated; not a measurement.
{"formula": "BiGa2S4", "space_group": "P4/nnc", "property": "refractive index and optical absorption", "method": {"name": "r²SCAN with spin–orbit coupling, by independent particles, with the shift that would give HSE06's gap without the coupling, and without excitons, local fields or phonons", "program": "dft", "known_error": "In our tests it missed 15 measured gaps of compounds of Tl, Pb or Bi by 0.4 eV on average, mostly too low, and eight refractive indices were 4% too high."}, "notes": ["Each transition is smeared by 0.1 eV, which limits how well an onset is placed.", "The remaining notes are on the crystal's structure and ground state.", "Without spin–orbit coupling, the gap in r²SCAN of a compound of Pb, Bi or Po can be far wider than the real one, as it is in PbTe and Bi₂Te₃.", "With spin–orbit coupling a gap in r²SCAN is usually too narrow, so it needn't be nearer the real one than the gap without."], "values": {"refractive_index_at_long_wavelengths": 2.63, "electronic_permittivity": 6.9, "refractive_index_at_589_nm": 2.95, "refractive_index_at_589_nm_by_polarisation": {"across c": 2.94, "along c": 2.95}, "birefringence_at_long_wavelengths": 0.033, "birefringence_at_589_nm": 0.002, "abbe_number": null, "onset_of_direct_absorption_at_1_per_μm_eV": 2.57, "onset_above_band_gap_eV": 0.12, "onset_of_direct_absorption_at_10_per_μm_eV": 2.63, "direct_absorption_at_589_nm_per_μm": 0, "efficiency_of_an_ideal_solar_cell_0.5_μm_thick_by_direct_absorption_percent": 10.5}, "structure": {"origin_choice": 2, "cell": {"a": 7.594, "c": 12.115}, "sites": [["Bi", "4e", 0.25, 0.25, 0.1201], ["Ga", "4c", 0.25, 0.75, 0.75], ["Ga", "4d", 0.25, 0.75, 0], ["S", "16k", 0.0891, 0.5903, 0.6252]], "relaxed_in": "r²SCAN", "starting_structure": "a calculated one from the Materials Project"}, "ground_state": {"method": "r²SCAN", "program": "dft", "energy_above_hull_meV_per_atom": 0, "magnetic_order": "none"}, "notes_on_the_results": {"notes": ["Every transition is moved up by 0.41 eV, which without the coupling would make the least direct gap 3.44 eV, as in HSE06. The coupling narrows r²SCAN's least direct gap by 0.86 eV, to 2.16 eV, which the shift makes 2.57 eV. It narrows r²SCAN's band gap by 0.84 eV, and the same change turns the 3.30 eV in HSE06 into 2.45 eV.", "Up to 10 eV, the mean ε₂, smoothed, has peaks of 5.2 at 2.8 eV, 5.2 at 3.3 eV, 9.7 at 4.9 eV and 7.1 at 7.9 eV.", "The mean index rises by 0.6293 from 656 to 486 nm, for an Abbe number of 3.1, which doesn't count, since the crystal absorbs at or near those wavelengths.", "Sunlight (AM1.5G) offers 6.8 mA/cm² above the band gap of 2.45 eV, of which a film 500 nm thick on a mirror, with no reflection at its front, absorbs 5.3. With only the radiative loss of a perfect absorber with that gap, a film's efficiency would be 10.5%.", "Without the coupling, by the same functional and shift, absorption would reach 1 per μm at 3.44 eV, which is 0.14 eV above its band gap of 3.30 eV; the index at 589 nm would be 2.78; the Abbe number would be 9.8; a film's efficiency would be 1.5%."]}, "run_times": {"this_property": ["r²SCAN single point (28 atoms, 18 k-points): 28 s on 4 vCPUs (AMD EPYC).", "HSE06 single point with band energies (28 atoms, 18 k-points, bands at 4 k-points): 2.3 min on 32 vCPUs (Intel Xeon).", "r²SCAN+SOC single point with band energies (28 atoms, 18 k-points, with a search for the band edges): 16 min on 16 vCPUs (AMD EPYC).", "r²SCAN+SOC single point with independent-particle optics (28 atoms, 32 k-points, 256-point k-mesh for the optics, 254 empty bands): 60 min on 16 vCPUs (AMD EPYC).", "r²SCAN single point with independent-particle optics (28 atoms, 32 k-points, 256-point k-mesh for the optics, 127 empty bands): 3.5 min on 16 vCPUs (AMD EPYC).", "r²SCAN single point with independent-particle optics (28 atoms, 36 k-points, 127 empty bands): 27 min on 4 vCPUs (AMD EPYC).", "Together these used 24 vCPU-hours."]}}